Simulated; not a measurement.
{"formula": "BeO", "space_group": "P6_3mc", "property": "relaxed structure and ground state", "method": {"name": "vdW-DF3-opt2", "program": "VASP 6.6.1", "in_general": "The crystal is relaxed with density functional theory in VASP, a plane-wave PAW code, using vdW-DF3-opt2, a nonlocal van der Waals functional, with spin. DFT starts from a learned potential's guess (PET-MAD or PET-OMat) where that lies near the starting structure, and from the starting structure too where the guess goes far. A few collinear magnetic orders are tried wherever a moment survives, and the relaxation keeps the starting symmetry unless such an order lowers it. All this is at 0 K, for perfectly ordered crystals, without zero-point energy, spin–orbit coupling or a Hubbard U. VASP gives the energies, forces and stresses, and our own optimiser moves the atoms and the cell, with the stress corrected for the finite cutoff."}, "structure": {"cell": {"a": 2.701, "c": 4.389}, "sites": [["Be", "2b", "1/3", "2/3", 0], ["O", "2b", "1/3", "2/3", 0.3775]], "relaxed_in": "vdW-DF3-opt2", "starting_structure": "a measured one from the Crystallography Open Database", "before_relaxation": {"space_group": "P6_3mc", "cell": {"a": 2.698, "c": 4.38}, "sites": [["Be", "2b", "1/3", "2/3", 0], ["O", "2b", "1/3", "2/3", 0.378]]}}, "values": {"volume_Å3_per_atom": 6.93, "density_g_per_cm3": 3.0, "formation_energy_eV_per_atom": -2.963, "band_gap_eV": 7.64, "least_direct_gap_eV": 7.64, "magnetic_order": "none"}, "measured": ["Measured at an unlisted temperature: a = 2.698 Å and c = 4.380 Å (Wyckoff, Crystal Structures, volume 1, 1963; COD 9008861). The relaxed volume is 0.4% larger. In the measured cell, the relaxed fractional coordinates put every atom within 0.01 Å of its measured place."], "notes_on_the_results": {"notes": ["Relaxed BeO: space group P6_3mc, 4 atoms in the primitive cell, 6.93 Å³ per atom, 3.00 g/cm³", "Neighbours: Be has 4 O (3 at 1.65 and 1 at 1.66 Å) [BeO₄ tetrahedron]. O has 4 Be (3 at 1.65 and 1 at 1.66 Å). The shortest Be–Be distance is 2.69 Å.", "Formation energy: −2.963 eV per atom, from hcp Be (space group P6_3/mmc) and O₂ molecules.", "Magnetism: no moments survive from a start with parallel spins.", "Band gap (vdW-DF3-opt2): 7.64 eV, direct, at Γ."]}, "run_times": {"this_calculation": ["VASP, vdW-DF3-opt2 single point, 2 runs (4 atoms): 11 s (847 k-points) and 27 s (245 k-points, spin-polarised, light settings) on 16 vCPUs.", "The learned potential PET-OMat, finite-difference Hessian to precondition DFT's relaxation (4 atoms): 10 s on 4 vCPUs (AMD EPYC).", "VASP, vdW-DF3-opt2 relaxation (4 atoms, 245 k-points, 3 steps): 20 s on 16 vCPUs (AMD EPYC).", "VASP, vdW-DF3-opt2 single point with band energies (4 atoms, 486 k-points, bands at 177 k-points): 15 s on 16 vCPUs (AMD EPYC).", "Together these used 20 vCPU-minutes."]}}